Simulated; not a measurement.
{"formula": "AgFeF4", "space_group": "Pmna", "property": "magnetic ground state among collinear orders", "method": {"name": "r²SCAN+U (U = 2.5 eV on Fe)", "program": "dft", "known_error": "On oxides and halides with a U in our tests, it told rightly whether a magnet has a net moment or is an antiferromagnet in 158 of 184, missed measured ordered moments by 0.3 μB on average, and gave an order to 10 of 11 that really have none. Its competing phases and elements may have used any of our builds. Put on one zero, their energies agreed within 0.13 meV per atom in nine of ten, but about one magnetic run in fifty ended in another state."}, "notes": ["The moments are spins alone, and a site's is that within a sphere whose radius is about 0.4 of its atom's shortest bond.", "A label such as F2 counts that element's sites, in the structure's order.", "In our tests on five chlorides and bromides, the gap in r²SCAN with a U was up to 1.5 eV too narrow. We have tested no fluoride, whose gap may be several eV too narrow."], "caution": "Some of these results are doubtful; see the notes after them.", "values": {"magnetic_order": "antiferromagnetic", "kind_of_order_is_decided_in_this_method": true, "net_moment_μB_per_formula_unit": 0.0, "site_moments_μB": {"Fe": [4.02, -4.02], "F2": [0.11, -0.11]}, "list_of_orders": [{"order": "the ground state's order (spins opposed in all of the Fe–Fe pairs at 3.74 Å, none at 5.39 Å and none at 5.82 Å)", "energy_meV_per_magnetic_atom": -68}, {"order": "spins opposed in all of the Fe–Fe pairs at 3.74 Å, none at 5.39 Å and all at 5.82 Å", "energy_meV_per_magnetic_atom": -68}, {"order": "spins opposed in half of the Fe–Fe pairs at 3.74 Å, all at 5.39 Å and all at 5.82 Å", "energy_meV_per_magnetic_atom": -35}, {"order": "spins opposed in half of the Fe–Fe pairs at 3.74 Å, none at 5.39 Å and all at 5.82 Å", "energy_meV_per_magnetic_atom": -35}, {"order": "parallel spins", "energy_meV_per_magnetic_atom": 0}]}, "structure": {"cell": {"a": 5.394, "b": 5.821, "c": 5.167}, "sites": [["Ag", "2a", 0, 0, 0], ["Fe", "2c", 0.5, 0.5, 0], ["F", "4g", 0.25, 0.3941, 0.25], ["F", "4h", 0, 0.2029, 0.6435]], "relaxed_in": "r²SCAN+U (U = 2.5 eV on Fe)", "starting_structure": "a calculated one from the Open Quantum Materials Database"}, "ground_state": {"method": "r²SCAN+U", "program": "dft", "energy_above_hull_meV_per_atom": 28}, "notes_on_the_results": {"notes": ["By their coarse meshes of k-points, the list's energies can be several meV off.", "Spins are opposed in all of the Fe–Fe pairs at 3.73 Å and in none at 5.17 Å. The spins form alternating (100) layers, 2.7 Å apart. The pairs that F bridges at over 140° are Fe–F–Fe at 3.73 Å (143°), all opposed.", "This is the lowest state found from 11 collinear starts. The list's distances and energies, per Fe, are from rougher runs with fewer k-points, on the structure relaxed from parallel spins. With the two compared states relaxed and with the full k-points, this state lies 71 meV per Fe below parallel spins. The list leaves out further states, from −35 up."]}}